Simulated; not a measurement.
{"formula": "Hf2Zr6Pd3Ag", "space_group": "P4/mmm", "property": "optical response and colour of a metal", "method": {"name": "r²SCAN", "program": "dft", "known_error": "In our tests on 21 metals, its reflectance near 633 nm missed the measured one by 4 percentage points in the median, but by 19 to 28 in copper, TiN and AuAl₂, and in an earlier test by 38 in VN."}, "notes": ["The spectrum is that of independent particles, without local fields or spin–orbit coupling. The free electrons' damping isn't calculated, but taken as 0.1 eV. The transitions between bands are smeared by 0.1 eV, and their lifetimes, which would smooth peaks and dips, are left out.", "A reflectance is a flat surface's at normal incidence, and the colour is that of its mirror reflection in daylight. They and ε are means over polarisations. The film is free-standing and has that mean ε, and the sunlight is AM1.5G. The sphere is far smaller than the wavelength, and a value for a range is a mean over photon energy.", "The lowest plasmon is taken as the first energy at which ε₁ rises through zero with an ε₂ under 2, or under 5 if that zero is sharp. The strongest peak of energy loss can lie far higher. Over 8 eV ε₁ often grazes zero, so the plasmon can be many eV wide, and another zero could have counted. Its energy hasn't been tested against measurement."], "structure": {"cell": {"a": 3.3, "c": 22.213}, "sites": [["Hf", "2g", 0, 0, 0.3225], ["Zr", "2g", 0, 0, 0.1693], ["Zr", "2h", 0.5, 0.5, 0.0772], ["Zr", "2h", 0.5, 0.5, 0.4132], ["Pd", "1a", 0, 0, 0], ["Pd", "2h", 0.5, 0.5, 0.249], ["Ag", "1b", 0, 0, 0.5]], "relaxed_in": "r²SCAN", "starting_structure": "a calculated one, made by putting other elements into a structure from the Materials Project or the Crystallography Open Database and relaxing it with the learned potential PET-OMat"}, "values": {"unscreened_plasma_energy_of_free_electrons_eV": 3.79, "least_unscreened_plasma_energy_over_polarisations_eV": 2.72, "polarisation_of_plasmon_and_onset": "across c", "lowest_plasmon_eV": 12.8, "interband_onset_eV": null, "reflectance_percent": {"450 nm": 58, "550 nm": 60, "633 nm": 63, "650 nm": 63}, "permittivity_at_633_nm": {"ε1": -4.2, "ε2": 30}, "interband_ε2": {"0.5 eV": 38, "0.75 eV": 45, "1 eV": 40, "1.25 eV": 27, "1.5 eV": 30, "2 eV": 29, "3 eV": 15, "5 eV": 11}, "plasmonic_quality_−ε1/ε2_at_633_nm": 0.14, "colour_CIELAB": {"L*": 82, "a*": 2, "b*": 2, "C*": 3}, "sunlight_absorbed_by_an_opaque_piece_percent": 39, "daylight_through_a_10_nm_film_percent": 18, "width_of_hyperbolic_range_eV": 0.0, "absorption_of_a_small_sphere_in_water_um2_per_um3": {"400 to 700 nm": 13, "700 to 1350 nm": 4.1}, "mean_interband_ε2_from_800_to_2500_nm": 36}, "ground_state": {"method": "r²SCAN", "program": "dft", "energy_above_hull_meV_per_atom": 0, "magnetic_order": "none"}, "notes_on_the_results": {"notes": ["The free electrons' plasma energy is 3.79 eV (4.2 across c and 2.7 along c). The plasmon is given for light polarised across c, where the crystal conducts best. That polarisation's ε₁ first rises through zero at 0.65 eV, but with an ε₂ of 29 that is too damped to count as a plasmon. The lowest zero that is sharp, or has little loss, is the plasmon at 12.80 eV.", "Up to 8 eV, the mean ε₂ of the transitions between bands has local peaks of 35 at 1.8 eV and 12 at 4.8 eV. For light polarised across c, the ε₂ of the transitions between bands is already over 1 at 0.3 eV, the lowest energy that is looked at, so no onset is given. A clear window, in which it stays under 1 just above the plasmon, is looked for only where the plasmon lies under 5 eV.", "Between 0.5 and 5 eV, a small sphere of it in water absorbs with its most prominent peak at 3.77 eV, where its cross-section for each volume is 53 μm² per μm³ and ε is −2.5 + 6.9i for the polarisation that absorbs most. The sphere's plasmon needs ε₁ near −3.5 and a small ε₂.", "From 0.71 eV to 1.41 eV, ε₁ is negative for one polarisation and positive for another, and that is the widest of several such stretches. But to count as hyperbolic it has to be larger in size than ε₂ in both, and no such range is 0.05 eV wide. Within that stretch it comes nearest at 1.28 eV, where ε is 9.8 + 28i across c and −8.8 + 24i along c."]}, "run_times": {"this_property": ["r²SCAN single point with independent-particle optics (12 atoms, 242 k-points, 227 bands, k·p interpolation between the k-points): 4.6 min on 4 vCPUs (AMD EPYC)."]}}